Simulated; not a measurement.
{"formula": "CdGeP2", "space_group": "I-42d", "property": "relaxed structure and ground state", "method": {"name": "LDA", "program": "dft", "in_general": "The crystal is relaxed with density functional theory in a plane-wave PAW code, using LDA, the local density approximation, with spin. DFT starts from a learned potential's guess (PET-MAD or PET-OMat) where that lies near the starting structure, and from the starting structure too where the guess goes far. A few collinear magnetic orders are tried wherever a moment survives, and the relaxation keeps the starting symmetry unless such an order lowers it. All this is at 0 K, for perfectly ordered crystals, without zero-point energy, spin–orbit coupling, a Hubbard U or long-range dispersion forces.", "caveats": ["Its PAW files were made for PBE, and in tests two programs' LDA formation energies typically differed by 0.01 eV per atom, and by 0.02 in oxides."]}, "values": {"volume_Å3_per_atom": 21.52, "density_g_per_cm3": 4.76, "formation_energy_eV_per_atom": -0.098, "band_gap_eV": 0.86, "least_direct_gap_eV": 0.86, "magnetic_order": "none"}, "structure": {"cell": {"a": 5.653, "c": 10.774}, "sites": [["Cd", "4a", 0, 0, 0], ["Ge", "4b", 0, 0, 0.5], ["P", "8d", 0.2784, 0.25, 0.125]], "relaxed_in": "LDA", "starting_structure": "a measured one from the Crystallography Open Database", "before_relaxation": {"space_group": "I-42d", "cell": {"a": 5.738, "c": 10.765}, "sites": [["Cd", "4a", 0, 0, 0], ["Ge", "4b", 0, 0, 0.5], ["P", "8d", 0.2839, 0.25, 0.125]]}}, "measured": ["Measured at an unlisted temperature: a = 5.738 Å and c = 10.765 Å (Zeitschrift für Kristallographie 155, 319, 1981; COD 8103559). The relaxed volume is 2.9% smaller. In the measured cell, the relaxed fractional coordinates put every atom within 0.04 Å of its measured place."], "notes_on_the_results": {"notes": ["Relaxed CdGeP₂: space group I-42d, 8 atoms in the primitive cell, 21.52 Å³ per atom, 4.76 g/cm³", "Neighbours: Cd has 4 P at 2.51 Å [CdP₄ tetrahedron, angles 107 to 115°]. Ge has 4 P at 2.32 Å [GeP₄ tetrahedron]. P has 2 Ge at 2.32 Å and 2 Cd at 2.51 Å. The shortest Cd–Cd distance is 3.90 Å, Cd–Ge 3.90 Å and Ge–Ge 3.90 Å.", "Formation energy: −0.098 eV per atom, from hcp Cd (space group P6_3/mmc), Ge (space group Fd-3m) and black P (space group Cmce; measured enthalpies start from red P or else from white P, which lies higher).", "Magnetism: no moments survive from a start with parallel spins.", "Band gap (LDA): 0.86 eV, direct, at Γ."]}, "run_times": {"this_calculation": ["LDA single point, 3 runs (8 atoms): from 4 s (256 k-points) to 5 s (245 k-points) on 4 vCPUs (AMD EPYC), summing to 14 s.", "LDA relaxation (8 atoms, 5×5×5 k-mesh, 5 steps): 11 s on 4 vCPUs (AMD EPYC).", "LDA single point with band energies, 2 runs (8 atoms, 147 k-points): 4 s (bands at 3 k-points) and 14 s (bands at 90 k-points) on 4 vCPUs (AMD EPYC).", "Together these used 2.9 vCPU-minutes."]}}